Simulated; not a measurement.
{"property": "capture of carriers at a defect's level", "host": "β-Ga₂O₃", "formula": "Ga2O3", "space_group": "C2/m", "defect": "Zn on a site of Ga next to an interstitial Li", "symbol": "Zn_Ga–Li_i", "level": "(+1/0)", "lies_on": "site 2 of Ga's 2 kinds (6 O at a mean 2.00 Å in the crystal)", "method": "Every value is calculated by DFT, and not measured, in our plane-wave PAW DFT code. Each is under its method's name: the screened hybrid HSE06; DD-r²SCAN, which is r²SCAN with a share of 1/ε∞ = 0.265 of unscreened exact exchange; the middle-range hybrid HISS; or plain r²SCAN, whose gap is too narrow. The cell has 170 sites, on r²SCAN's lattice, with one mean-value k-point and smooth cutoffs centred on 510 eV (HSE06 and HISS) and 540 eV (DD-r²SCAN and r²SCAN). Each charge's start came from a search of many sites, shapes and spins in r²SCAN and HSE06, on an earlier build. HSE06 relaxed those starts. To find two states that a downhill path joins, one charge's structure is then given the other charge and relaxed. Each method relaxed both states at those spins, and followed each along the line through the minima, with closed shells kept unpolarised. Lower electronic states were searched for at both minima's structures, and not at the other points. The points take a looser SCF tolerance than the default, which moved a test's energy by under 0.2 meV. Where the carrier leaves its orbital on the defect, the difference of the two curves is extended as a straight line. Levels have Kumagai and Oba's correction (Phys. Rev. B 89, 195205), and count from that method's own band edges. The ions beyond the cell are added, as a second vibration that a point charge displaces, to the relaxation energies, Huang–Rhys factors, light, barriers and cross-sections. Cross-sections follow Alkauskas, Yan and Van de Walle (Phys. Rev. B 90, 075202), on each method's anharmonic curves. All take HSE06's electron–phonon coupling with the bands within 26 meV of the edge, uncorrected for the cell's charge, and a point charge's Sommerfeld factor at HSE06's harmonic mean mass. That analysis is by our own code. There is no spin–orbit coupling, dispersion term, vibrational entropy or narrowing of the gap by vibrations.", "lab_check": {"result": "This kind missed most of the marks that were set before it was compared with measurements. Only its levels passed. The figures are HSE06's, mostly for Si, Ge and GaN, and no gate oxide or silicon nitride was checked.", "levels": "Passed in HSE06 and DD-r²SCAN, and missed in the other two. 55 of 57 were found, and missed by 0.13 eV on average (10% of the gap), and by up to 0.67. DD-r²SCAN's missed by 0.13, HISS's by 0.18 and r²SCAN's by 0.28. Differences within a host missed by 0.14 eV, which is 90% of their mean size, though those over 0.2 eV had the right sign in 93% of pairs. The only three in oxides (Ga₂O₃ and ZnO) were all about 0.4 eV too shallow (34 to 71% of their depth). HSE06's gaps of GaN and AlN are 8% too narrow, and the other hybrids' 5 to 16% too wide. Oxides' gaps may be further off.", "relaxation_energies": "Missed. 20 were too large by 0.17 eV on average (53% of the measured mean), as an offset and not a factor, and the other hybrids' were larger still. In GaN about 0.07 eV of that comes from how the measured ones are defined. Changes within a host were good to 28%, and those over 0.1 eV had the right sign in 96% of pairs. Ten phonon energies were 37% too low, largely as they leave out the ions beyond the cell.", "light": "Missed. All 16 energies were too low, by 0.45 eV on average (17%; DD-r²SCAN's missed by 12% and HISS's by 11%) and by up to 1.3 in ZnO, though changes over 0.2 eV within a host all had the right sign. Ten widths in GaN were within 11% on average, but their order was unreliable.", "cross_sections": "Missed badly. 30 of 44 got a value. The 16 that release under three times their relaxation energy were off by a median factor of 10, and by up to 10⁵. The other 14 were off by a median factor of about 6,000, and by up to 10¹⁰ or more, nearly all too low, as were all 7 at attractive centres.", "barriers": "Missed. The cross-sections' own had a value for only 11, which missed by 0.02 eV on average, or as much as their size. Of the 16 classical barriers on the curves, 8 were under 0.1 eV, and the rest were 0.12 to 2.3 eV. So a high barrier or a small cross-section here doesn't show that the real capture is slow."}, "known_error": "A random sample, of 69 levels of 25 defects, was repeated in HSE06 in a cell about twice as large, at one k-point. In gaps over 2 eV the levels moved by 0.3% of the gap on average, the relaxation energies by 1.5% of their mean and the barriers by 5% of theirs. In narrower gaps those were 1.3%, 7% and 27%, the last mostly in a few cases. Cross-sections typically moved under twofold, but at worst by over 10⁵ (in Ge). By the later, fuller set of those repeats, about one in nine distances between the minima, and one in seven Huang–Rhys factors, moved by 10% or more. Searching 26 crossings in all coordinates changed their barriers by about 20% of their mean, and lowered 5 by over 0.1 eV. In a small cell, VASP's HSE06 repeated 172 sums of the two relaxation energies to 0.3% of their mean in the wider gaps, and to 0.5% in the narrower. In one more it ended in another electronic state, and was 55% higher. A barrier that rests on an extended curve is rough. Searching 61 defects again, with three times the random moves, found a lower state at 7 of their 183 stable charges (4%).", "definitions": "Q is the mass-weighted distance along the straight line from the higher charge's minimum (x = 0) to the lower's (x = 1). A charge's relaxation energy is its energy at the other's structure above its own minimum. Its phonon energy is from the cell's curvature along Q about that minimum, and its Huang–Rhys factor counts the phonons in its relaxation. A barrier on the curves is the least classical energy at which the two states meet, with the carrier at its band's edge. Tunnelling or a crossing off the line can make a real activation energy far lower, and a repulsive centre's field adds to it. Marcus's is (released − λ)²/4λ, for the mean relaxation energy λ, where the two are within twofold. A capture is inverted if it releases more than the final charge's relaxation energy. Light's energies are vertical ones, between the level and that band's edge. They're given where they lie in the gap and both charges keep the carrier on the defect, and don't show that it glows. A width is at half height, for a Gaussian. It takes one vibration along the line for all those in the cell, and so is narrower than they would give wherever soft and stiff ones both take part. A cross-section is for direct capture by many phonons alone, into one final structure, and is the coefficient over √(3kT/m), with the density-of-states mass. It leaves out capture through excited or hydrogen-like states, other vibrations, Auger capture and light, so a real one can be far larger. The carrier is taken to be in its band, though many oxides trap holes by themselves. A host's atom between the sites, with an empty site beside it, has sometimes just swung aside by about 1 Å, with its bonds whole. A small v is a vacancy.", "notes_with_values_in_HSE06_unless_they_name_another_method": ["In this host HSE06 traps a hole with no defect, about 0.24 eV from its band's edge. So a defect binds one only by as much as its level is deeper than that.", "Some of these results are doubtful; see the notes after them."], "band_gap_eV": {"HSE06": 4.21, "DD-r²SCAN": 5.54, "HISS": 5.39, "r²SCAN": 3.02}, "level_above_valence_band_eV": {"HSE06": 0.32, "DD-r²SCAN": 1.09, "HISS": 0.93, "r²SCAN": -0.07}, "distance_between_the_minima_u½Å": {"HSE06": 2.99, "DD-r²SCAN": 3.23, "HISS": 3.33, "r²SCAN": 0.66}, "longest_move_of_an_atom_Å": {"HSE06": 0.21, "DD-r²SCAN": 0.23, "HISS": 0.23, "r²SCAN": 0.03}, "part_of_each_relaxation_energy_from_ions_beyond_the_cell_eV": 0.3, "states": [{"charge": 1, "net_spin_μB": 1, "structure_in_HSE06": "One Li lies between the sites, with 4 O at 1.79 to 2.06 Å, 1 Zn at 2.32 Å and 1 Ga at 2.33 Å. One Zn lies 0.45 Å from a 6-fold site of Ga, with 6 O at 1.91 to 2.48 Å and 1 Li at 2.32 Å. Those two atoms are 2.32 Å apart.", "relaxation_is_a_rough_one_from_an_extended_curve_in": "HSE06, DD-r²SCAN and r²SCAN", "relaxation_energy_eV": {"HSE06": 0.99, "DD-r²SCAN": 1.22, "HISS": 1.25, "r²SCAN": 0.34}, "phonon_energy_meV": {"HSE06": 26, "DD-r²SCAN": 28, "HISS": 28, "r²SCAN": 27}, "Huang_Rhys_factor": {"HSE06": 31.0, "DD-r²SCAN": 37.0, "HISS": 38.0, "r²SCAN": 5.4}}, {"charge": 0, "net_spin_μB": 0, "structure_in_HSE06": "One Li lies between the sites, with 4 O at 1.80 to 2.12 Å, 1 Zn at 2.25 Å and 1 Ga at 2.33 Å. One Zn lies 0.36 Å from a 6-fold site of Ga, with 6 O at 1.91 to 2.30 Å and 1 Li at 2.25 Å. Those two atoms are 2.25 Å apart.", "relaxation_energy_eV": {"HSE06": 1.32, "DD-r²SCAN": 1.49, "HISS": 1.56, "r²SCAN": 0.37}, "phonon_energy_meV": {"HSE06": 33, "DD-r²SCAN": 33, "HISS": 34, "r²SCAN": 37}, "Huang_Rhys_factor": {"HSE06": 35.0, "DD-r²SCAN": 39.0, "HISS": 41.0, "r²SCAN": 5.7}}], "electron_capture": {"reaction": "Zn_Ga–Li_i(+1) + e⁻ → Zn_Ga–Li_i(0)", "centre": "attractive", "energy_released_eV": {"HSE06": 3.89, "DD-r²SCAN": 4.45, "HISS": 4.46, "r²SCAN": 3.09}, "barrier_rests_on_an_extended_curve_in": "r²SCAN", "barrier_on_the_curves_eV": {"r²SCAN": "over 2.5"}, "Marcus's_barrier_eV": {"HSE06": 1.61, "DD-r²SCAN": 1.77, "HISS": 1.66, "r²SCAN": "over 2.5"}, "emitted_light_eV": {"HSE06": 2.57, "DD-r²SCAN": 2.96, "HISS": 2.9, "r²SCAN": 2.72}, "its_width_at_0_K_eV": {"HSE06": 0.56, "DD-r²SCAN": 0.57, "HISS": 0.58, "r²SCAN": 0.39}, "doubts_on_the_cross_section": "The coupling along the line is very weak, as it is where symmetry forbids it, so other vibrations, or a band just past the edge, may carry the capture. An attractive centre often captures much faster through its hydrogen-like states.", "direct_multiphonon_cross_section_at_300_K_cm²": {"HSE06": "under 1e-24", "DD-r²SCAN": "under 1e-24", "HISS": "under 1e-24", "r²SCAN": "under 1e-24"}, "in_HSE06": {"coupling_eV_per_u½Å": 0.0017, "coupling_taken_at": "Zn_Ga–Li_i(+1)", "Sommerfeld_factor_at_300_K": 7.7}}, "hole_capture": {"reaction": "Zn_Ga–Li_i(0) + h⁺ → Zn_Ga–Li_i(+1)", "centre": "neutral", "energy_released_eV": {"HSE06": 0.32, "DD-r²SCAN": 1.09, "HISS": 0.93, "r²SCAN": -0.07}, "barrier_rests_on_an_extended_curve_in": "HSE06, DD-r²SCAN, HISS and r²SCAN", "barrier_on_the_curves_eV": {"DD-r²SCAN": 0.0, "HISS": 0.04}, "Marcus's_barrier_eV": {"HSE06": 0.15, "DD-r²SCAN": 0.01, "HISS": 0.04, "r²SCAN": 0.13}, "absorbed_light_that_frees_the_carrier_eV": {"HSE06": 1.64, "DD-r²SCAN": 2.58, "HISS": 2.49, "r²SCAN": 0.3}, "doubts_on_the_cross_section": "A value over 1.1e-14 cm² passes what s-wave scattering allows at 300 K, so it only shows that the capture is very fast.", "direct_multiphonon_cross_section_at_300_K_cm²": {"HSE06": 2.2e-16, "DD-r²SCAN": 2.7e-14, "HISS": 8.1e-15, "r²SCAN": 1.3e-17}, "its_range_among_the_hybrids_in_decades": 2.1, "in_HSE06": {"coupling_eV_per_u½Å": 0.026, "coupling_taken_at": "Zn_Ga–Li_i(+1)", "Sommerfeld_factor_at_300_K": 1.0, "coefficient_at_300_K_cm³_per_s": 1.4e-09, "cross_section_cm²": {"150 K": 4.3e-17, "450 K": 5.2e-16}, "its_activation_energy_near_300_K_eV": 0.06}}, "agreement_between_methods": {"the_level_lies": {"in the gap's lower half": "HSE06, DD-r²SCAN and HISS", "outside the gap": "r²SCAN"}, "the_lower_barrier_on_the_curves_is": {"the hole's": "HSE06, DD-r²SCAN, HISS and r²SCAN"}, "the_electron's_capture_is": {"inverted": "HSE06, DD-r²SCAN, HISS and r²SCAN"}, "the_hole's_capture_is": {"not inverted": "HSE06, DD-r²SCAN, HISS and r²SCAN"}, "range_of_λ_among_the_hybrids_as_percent_of_its_mean": 19}, "atoms_in_HSE06": {"orbital_that_takes_the_carrier": "By Löwdin's projections at x = 0.5 and one k-point, which can make like atoms differ, it has 63% on O3 (mostly p) and 6% on O8 (mostly p), and 3% on the half of the atoms that is furthest from the defect.", "bonds_and_near_distances_that_change_most_Å_from_+1_to_0": ["O3–Zn1 2.482 → 2.198", "O3–Ga3 2.128 → 1.928", "Ga3–O9 1.983 → 2.119", "Ga2–O3 1.935 → 1.828", "O5–Zn1 1.952 → 2.029", "O3–Li1 1.902 → 1.826"], "columns": "atom | place at x = 0, in Å from the defect's middle | move to x = 1, in Å | moments at x = 0 and 1, in μB | Bader charges likewise", "nearest_atoms": ["Li1 | 0.79 -0.02 -0.85 | 0.01 -0.06 -0.01 | 0.01 0.00 | 0.87 0.87", "Zn1 | -0.79 0.02 0.85 | 0.00 -0.09 -0.12 | 0.01 0.00 | 1.36 1.37", "O1 | -0.21 1.46 -0.69 | 0.03 0.00 -0.03 | 0.01 0.00 | -1.37 -1.38", "O2 | 2.32 -0.08 -1.79 | 0.03 0.01 0.00 | 0.01 0.00 | -1.39 -1.39", "O3 | -0.13 -1.68 -0.84 | -0.05 0.07 0.12 | 0.80 0.00 | -0.83 -1.38", "O4 | -2.53 -0.10 0.08 | -0.07 0.03 0.04 | 0.03 0.00 | -1.32 -1.33", "O5 | -0.67 1.59 2.00 | 0.00 -0.05 -0.04 | 0.00 0.00 | -1.33 -1.34", "O6 | -0.68 -1.68 1.92 | 0.01 0.00 0.04 | 0.01 0.00 | -1.33 -1.34", "O7 | 1.44 -0.08 1.11 | 0.04 0.01 0.03 | 0.00 0.00 | -1.37 -1.37", "Ga1 | 2.96 -0.07 0.01 | 0.00 0.00 0.01 | 0.00 0.00 | 1.94 1.94", "Ga2 | -0.74 -1.64 -2.67 | 0.04 0.01 0.20 | 0.01 0.00 | 1.97 1.96", "Ga3 | -0.55 -3.19 0.60 | 0.04 0.11 -0.12 | 0.01 0.00 | 2.06 2.05", "O8 | 2.21 -3.07 -1.87 | 0.07 -0.04 -0.01 | 0.05 0.00 | -1.32 -1.34", "O9 | -0.67 -4.65 1.94 | 0.01 0.01 -0.03 | 0.00 0.00 | -1.35 -1.34"]}, "curves_in_HSE06": {"columns": "x | Q in u½Å | the cell's energy in eV above its own minimum, of Zn_Ga–Li_i(+1) | of Zn_Ga–Li_i(0). Brackets mark a point that the curve leaves out, as one charge's electrons are changing their state there or before it, and a dash one that wasn't obtained.", "points": ["-1.83 | -5.48 | 2.608 | 6.860", "-1.35 | -4.04 | 1.403 | 4.918", "-0.89 | -2.67 | 0.604 | 3.317", "-0.45 | -1.36 | 0.155 | 2.053", "0.00 | 0.00 | 0.000 | 1.023", "0.25 | 0.75 | 0.043 | 0.594", "0.50 | 1.49 | 0.159 | 0.273", "0.75 | 2.24 | (0.301) | 0.071", "1.00 | 2.99 | (0.381) | 0.000", "1.35 | 4.05 | (0.557) | 0.156", "1.69 | 5.04 | (1.008) | 0.621", "2.01 | 6.01 | (1.790) | 1.425", "2.33 | 6.97 | – | 2.630"]}, "host_crystal": {"primitive_cell_Å": ["0.0000 3.0398 0.0000", "-1.3888 0.0000 5.6410", "6.1283 -1.5199 0.0022"], "supercell_matrix": [[-2, -2, -1], [-4, 1, 0], [1, -1, -2]], "nearest_image_Å": 12.6, "means_over_directions_in_r²SCAN": {"optical_permittivity": 3.78, "static_permittivity": 11.0, "mean_longitudinal_optical_phonon_meV": 80}, "masses_of_one_band_and_valley_in_HSE06": {"electron": {"density_of_states": 0.27, "harmonic_mean": 0.27}, "hole": {"density_of_states": 3.7, "harmonic_mean": 3.6}}}, "notes_on_the_results": {"notes_with_values_in_HSE06_unless_they_name_another_method": ["This Zn_Ga–Li_i(+1) lies 0.20 eV above the lowest that was found at that charge, which lies on site 1 of Ga's 2 kinds (4 O at a mean 1.84 Å in the crystal). The level between the two charges' lowest states, which needs a change of site, is at 0.52 eV from the valence band's edge.", "In HSE06 and HISS the carrier changes its orbital on the defect between the minima. The curves keep to one orbital, so barriers beyond that change are less sure.", "In r²SCAN the level lies outside the gap, so one of the two charges would give up its carrier to a band.", "In r²SCAN the carrier's orbital reaches across much of the cell, so its values may depend on the cell's size."]}, "run_times": ["HSE06 relaxation and search for lower electronic states in our DFT code, 4 runs (171 atoms): 22 to 49 s each on one H100.", "HSE06 in our DFT code: both charges' relaxations, the points of both curves, and the searches for lower electronic states (171 atoms): 238 s on one H100.", "HSE06 relaxation of the perfect supercell, and band edges in the primitive cell, in our DFT code (170 atoms): 19 s on one H200.", "HSE06 electron–phonon couplings with the band edges in our DFT code (171 atoms): 126 s on one H100.", "DD-r²SCAN in our DFT code: both charges' relaxations, the points of both curves, and the searches for lower electronic states (171 atoms): 267 s on one H100.", "DD-r²SCAN relaxation of the perfect supercell, and band edges in the primitive cell, in our DFT code (170 atoms): 17 s on one H200.", "HISS in our DFT code: both charges' relaxations, the points of both curves, and the searches for lower electronic states (171 atoms): 298 s on one H100.", "HISS relaxation of the perfect supercell, and band edges in the primitive cell, in our DFT code (170 atoms): 51 s on one H200.", "r²SCAN in our DFT code: both charges' relaxations, the points of both curves, and the searches for lower electronic states (171 atoms): 976 s on 32 vCPUs (AMD EPYC 9755).", "r²SCAN relaxation of the perfect supercell, and band edges in the primitive cell, in our DFT code (170 atoms): 20 s on 32 vCPUs (AMD EPYC)."]}